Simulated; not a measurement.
{"formula": "Ni3Ge2", "space_group": "Pmma", "property": "relaxed structure and formation energy", "method": {"name": "r²SCAN", "program": "dft", "known_error": "On alloys and other crystals with few anions or none in our tests, it missed measured formation enthalpies by 0.05 eV per atom and volumes by 1.5% on average. Its competing phases and elements may have used one too. Put on one zero, their energies agreed within 0.13 meV per atom in nine of ten, but about one magnetic run in fifty ended in another state."}, "notes": ["A learned potential took the relaxation's first steps, and DFT finished it. No distortion of lower symmetry was looked for, except any that an order of spins or orbitals brings, so the crystal may be unstable against one.", "The hull is built from a list of measured and predicted phases of these elements, in the same method. Most of those were relaxed by a learned potential and then loosely by DFT, which in a few left the potential's cell as it was.", "In our tests the cohesive energies of 22 transition metals missed by 0.4 eV per atom on average, and a compound carries its elements' errors in proportion.", "The states at the Fermi level are averaged over about 0.1 eV.", "A label such as Ni1 counts that element's sites, in the structure's order.", "The formation energy is relative to ferromagnetic fcc Ni and diamond Ge."], "values": {"formation_energy_eV_per_atom": -0.261, "energy_above_hull_meV_per_atom": 10, "cohesive_energy_eV_per_atom": 4.6, "band_gap_eV": 0.0, "states_at_fermi_level_per_eV_per_atom": 0.52, "unenhanced_sommerfeld_coefficient_mJ_per_K2_per_mol_of_atoms": 1.23, "density_g_per_cm3": 8.53, "volume_Å3_per_atom": 12.51, "magnetic_order": "none", "dimensions_of_bonding": 3, "is_polar": false, "nearest_neighbours_Å": {"Ni–Ge": 2.32, "Ni–Ni": 2.47}, "neighbours": {"Ni1": "6 Ge (4 at 2.42 and 2 at 2.47 Å) and 4 Ni (2 at 2.47 and 2 at 2.52 Å)", "Ni2": "6 Ni (2 at 2.47 and 4 at 2.53 Å) and 6 Ge (4 at 2.56 and 2 at 2.77 Å)", "Ni3": "5 Ge (2 at 2.32, 1 at 2.34 and 2 at 2.47 Å) and 6 Ni (2 at 2.52 and 4 at 2.53 Å)", "Ge1": "9 Ni (1 at 2.34, 4 at 2.47 and 4 at 2.56 Å)", "Ge2": "8 Ni (2 at 2.32, 4 at 2.42 and 2 at 2.77 Å)"}, "shortest_distances_of_other_pairs_Å": {"Ge–Ge": 3.01}, "lowest_mixture_of_other_formulas": [{"formula": "Ni5Ge3", "space_group": "C2/c", "share_of_atoms": 0.8, "formation_energy_eV_per_atom": -0.27, "structure_is_from": "the Materials Project"}, {"formula": "NiGe", "space_group": "Pnma", "share_of_atoms": 0.2, "formation_energy_eV_per_atom": -0.263, "structure_is_from": "the Materials Project"}], "energy_above_that_mixture_meV_per_atom": 8}, "structure": {"cell": {"a": 4.941, "b": 3.787, "c": 6.688}, "sites": [["Ni", "2a", 0, 0, 0], ["Ni", "2d", 0, 0.5, 0.5], ["Ni", "2e", 0.25, 0, 0.3291], ["Ge", "2e", 0.25, 0, 0.6796], ["Ge", "2f", 0.25, 0.5, 0.129]], "relaxed_in": "r²SCAN", "before_relaxation": {"source": "a calculated one from the Open Quantum Materials Database", "space_group": "Pmma", "cell": {"a": 4.995, "b": 3.836, "c": 6.734}, "sites": [["Ni", "2a", 0, 0, 0], ["Ni", "2d", 0, 0.5, 0.5], ["Ni", "2e", 0.25, 0, 0.3301], ["Ge", "2e", 0.25, 0, 0.6816], ["Ge", "2f", 0.25, 0.5, 0.1291]]}}, "notes_on_the_results": {"notes": ["The crystal lies 10 meV per atom above another structure of this formula, one built by analogy with a form of Ni₃Sn₂, in space group Pnma. That structure has a formation energy of −0.271 eV per atom and 12.5 Å³ per atom, and is listed with 20 atoms in its primitive cell. On its own mesh of k-points, that structure's gap is zero in r²SCAN.", "No lower state came from starting with parallel or opposed spins."]}, "run_times": {"relaxation_and_ground_state": ["The learned potential PET-OMat, first guess at the structure, which DFT may not use (10 atoms): 9 s on 4 vCPUs (AMD EPYC).", "r²SCAN single point, 8 runs (10 atoms): from 9 s (280 k-points, light settings) to 27 s (280 k-points, spin-polarised, light settings) on 4 vCPUs, summing to 2.4 min.", "r²SCAN single point, 5 runs (spin-polarised, light settings): from 9 s (10 atoms, 280 k-points) to 24 s (20 atoms, 144 k-points) on 16 vCPUs (AMD EPYC), summing to 82 s.", "r²SCAN relaxation (10 atoms, 280 k-points, 7 steps): 9 s on 16 vCPUs (AMD EPYC).", "r²SCAN single point with band energies (10 atoms, 360 k-points, bands at 310 k-points): 13 s on 16 vCPUs (AMD EPYC).", "Together these used 38 vCPU-minutes."]}}